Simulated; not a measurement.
{"property": "migration barrier of a dopant or an impurity", "host": "GeO2", "host_structure": "rutile", "guest": "Li", "defect": "interstitial Li", "charge": 1, "unpaired_electrons": 0, "choice_of_charge": "Only this charge was tried. It needn't be the stable one at a given Fermi level.", "definition": "The highest point of the lowest path that was found on which the guest can travel without end in at least one direction, counted from the defect's lowest form (a form is a relaxed local minimum), at a fixed charge and spin. As for diffusion in equilibrium, the path needn't pass through that form, though a guest that starts there has to get out of it first. The guest may take a host atom's site while that atom stays beside it (within 3.3 Å for the lowest form, unless the path has a lower one, and about 4.7 Å on the way, or 0.3 Å more in the larger cell). It leaves out the energy to form the defect, and any trapping at others.", "method": "Plane-wave PAW DFT in our DFT code, on the host's r²SCAN lattice, with the supercell fixed and all atoms free. Forms were relaxed from many starts and joined by climbing-image elastic bands, in r²SCAN at 420 eV, in 96 sites with one mean-value k-point. The search then went on from its low forms and hops in 288 sites with one mean-value k-point. In all it took 40 relaxations and 24 bands in r²SCAN. r²SCAN's barrier is from single points on the deciding structures, at 520 eV with 2×2×2 k-points. HSE06's adds to each of those the change from r²SCAN to HSE06 in the 96-site cell, where both relaxed the forms and the bands. HSE06 had no search of its own. The barrier has no spin polarisation. Single points at 420 eV, with the searches' k-points, then tested the lowest form and the highest saddle against r²SCAN's triplet and, if that lay under 2.5 eV above, against a start with opposite spins. Warnings about magnetism can come from those. A charged cell has a uniform background, and no correction, which would nearly cancel in a barrier. There is no zero-point, thermal, spin–orbit or added dispersion term.", "known_errors": "Against measured barriers of interstitials, r²SCAN missed 13 in covalent semiconductors, mostly silicon, by 0.11 eV on average (at worst 0.75 too low); 5 of H, Li and He in TiO₂, SnO₂ and In₂O₃ by 0.42 eV on average (at worst 1.15 too low); and 10 loosely measured ones, most in nitrides, by 0.43 eV on average (at worst 1.15 too low). HSE06 did about as well. None was of a halogen or in HfO₂, ZrO₂ or Al₂O₃, and a measured barrier can include trapping or be along a harder direction. The search can miss a lower form or path. A second one, with other random starts and twice the effort, moved 3 of 97 barriers by over 0.1 eV. VASP, on the same structures, came within 0.02 eV of 18 r²SCAN barriers of closed-shell defects in hosts with a gap, on average, and 0.11 at worst.", "migration_barrier_eV": {"r2SCAN": 0.0, "HSE06": 0.02}, "r2SCAN_barrier_is_for_travel": "along [0 0 1]", "directions": {"about": "These are r²SCAN's as relaxed, and those by extent count from form A. Directions and planes are in the conventional cell, and stand for their equivalents, which together may span more dimensions than one path does. All but the lowest had a lighter search, and so are upper bounds.", "r2SCAN_barriers_by_extent_of_travel_eV": {"along [0 0 1]": 0.0, "in all three dimensions": 2.46}}, "path": {"about": "Structures and energies here are r²SCAN's as relaxed, before the final single points, and energies count from form A. A letter stands for all of a form's copies by symmetry, and a hop may be taken either way. Up to five of the lowest forms are listed, with those on the path. Other atoms than those named may lie well off their sites.", "forms": {"A": {"r2SCAN_energy_eV": 0.0, "is": "Li between the sites. Nearest to the guest are 4 O at 1.76 to 1.79 Å."}, "B": {"r2SCAN_energy_eV": 0.0, "is": "Li between the sites. Nearest to the guest are 2 O at 1.74 Å and 4 O at 2.05 to 2.06 Å."}}, "hops": [{"hop": 1, "between": ["A", "A"], "largest_moves": "Li by 1.2 Å", "r2SCAN_energies_along_it_eV": [0.0, 0.0, 0.0, 0.0, 0.0], "is_the_highest": true}], "a_sequence_of_hops_that_repeats": [1], "at_the_highest_saddle": "Nearest to the guest are 2 O at 1.74 Å and 4 O at 2.06 Å."}, "r2SCAN_as_relaxed_by_sites_in_the_supercell_eV": {"96": 0.0, "288": 0.0, "96, for the larger cell's form and saddle": 0.0}, "structures": {"about": "The cells are the host's r²SCAN ones. The atoms are those within 4.5 Å of the guest, in Å from it, as r²SCAN relaxed them. The saddle needn't lie beside the lowest form.", "space_group": "P4_2/mnm (136)", "conventional_cell_ang": [[4.41, 0.0, 0.0], [0.0, 4.41, 0.0], [0.0, 0.0, 2.87]], "supercell_ang": [[8.821, 8.821, 8.609], [8.821, -8.821, -8.609], [-8.821, 8.821, -8.609]], "lowest_form": ["Li 0.00 0.00 0.00", "O -0.89 -1.40 -0.59", "O 0.89 1.40 -0.59", "O -1.36 0.86 0.80", "O 1.36 -0.86 0.80", "Ge -2.35 0.01 -0.62", "Ge 2.35 -0.01 -0.62", "Ge -0.02 -2.34 0.84", "Ge 0.02 2.34 0.84", "O 1.35 -0.83 -2.00", "O -1.35 0.83 -2.00", "O -0.85 -1.36 2.23", "O 0.85 1.36 2.23", "Ge 0.00 -2.23 -2.04", "Ge 0.00 2.23 -2.04", "Ge -2.21 0.00 2.26", "Ge 2.21 0.00 2.26", "O 0.86 -3.09 -0.61", "O -0.86 3.09 -0.61", "O -3.09 -0.86 0.83", "O 3.09 0.86 0.83", "O -3.09 -0.86 -2.05", "O 3.09 0.86 -2.05", "O -0.85 -1.35 -3.46", "O 0.85 1.35 -3.46", "O -3.59 1.37 -0.61", "O 3.59 -1.37 -0.61", "O 0.86 -3.08 2.27", "O -0.86 3.08 2.27", "O -1.37 -3.60 0.83", "O 1.37 3.60 0.83", "O -1.34 0.85 3.68", "O 1.34 -0.85 3.68", "Ge -2.20 0.00 -3.47", "Ge 2.20 0.00 -3.47", "Ge 0.00 -2.20 3.70", "Ge 0.00 2.20 3.70", "O -1.35 -3.57 -2.04", "O 1.35 3.57 -2.04", "O 3.55 -1.36 2.25", "O -3.55 1.36 2.25"], "highest_saddle": ["Li 0.00 0.00 0.00", "O 1.46 -0.94 0.00", "O -1.46 0.94 0.00", "O -0.80 -1.30 -1.37", "O 0.80 1.30 -1.37", "O -0.80 -1.30 1.37", "O 0.80 1.30 1.37", "Ge 0.00 -2.37 0.00", "Ge 0.00 2.37 0.00", "Ge -2.28 0.02 -1.44", "Ge 2.28 -0.02 -1.44", "Ge -2.28 0.02 1.44", "Ge 2.28 -0.02 1.44", "O -3.08 -0.86 0.00", "O 3.08 0.86 0.00", "O -1.37 0.86 -2.85", "O 1.37 -0.86 -2.85", "O 1.37 -0.86 2.85", "O -1.37 0.86 2.85", "O 0.85 -3.10 -1.44", "O -0.85 3.10 -1.44", "O 0.85 -3.10 1.45", "O -0.85 3.10 1.45", "Ge 0.00 -2.19 -2.86", "Ge 0.00 2.19 -2.86", "Ge 0.00 2.19 2.86", "Ge 0.00 -2.19 2.86", "O -1.38 -3.58 0.00", "O 1.38 3.58 0.00", "O 3.60 -1.36 -1.44", "O -3.60 1.36 -1.44", "O -3.60 1.36 1.44", "O 3.60 -1.36 1.44", "O 3.06 0.87 -2.86", "O -3.06 -0.87 -2.86", "O -3.06 -0.87 2.87", "O 3.06 0.87 2.87"]}, "warnings_in_any_run_including_those_set_aside": {"cutoff_below_recommended": "The cutoff of 420 eV is below the recommended 500 eV.", "barrier_in_doubt": "The path is highest at an end point, so it has no barrier, to the accuracy of force_tolerance.", "lost_moment": "An atom or the cell lost its initial magnetic moment."}, "run_times": ["a first look at one charge, with several r²SCAN relaxations side by side, in our DFT code (97 atoms): 185 s on 16 vCPUs (AMD EPYC).", "a stretch of the search, which is many r²SCAN relaxations and elastic bands, in our DFT code, 2 runs (97 to 289 atoms): 1,859 to 4,616 s each on 16 vCPUs (AMD EPYC).", "r²SCAN single point, in our DFT code, 2 runs (97 atoms): 17 s each on 16 vCPUs (AMD EPYC).", "r²SCAN single point, at the higher cutoff and on the finer mesh, in our DFT code, 2 runs (289 atoms): 346 to 355 s each on 16 vCPUs (AMD EPYC).", "relaxations in r²SCAN and then in HSE06, in our DFT code (97 atoms): 93 s on 16 vCPUs (AMD EPYC).", "elastic bands in r²SCAN and then in HSE06, with their ends' relaxations, in our DFT code (97 atoms): 453 s on 16 vCPUs (AMD EPYC).", "HSE06 single point, in our DFT code (97 atoms): 56 s on 16 vCPUs (AMD EPYC).", "r²SCAN single points that test a closed shell against spin-polarised states, in our DFT code, 3 runs (97 to 289 atoms): 37 to 307 s each on 16 vCPUs (AMD EPYC)."]}